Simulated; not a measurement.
{"formula": "C12H14N2O2", "space_group": "P-1", "property": "band gap", "method": {"name": "HSE06, without phonons or spin–orbit coupling, but for the values that name the coupling", "program": "dft", "known_error": ""}, "notes": ["Coordinates of k are in the reciprocal axes of the conventional cell."], "structure": {"cell": {"a": 7.186, "b": 9.031, "c": 8.921, "alpha": 66.94, "beta": 86.08, "gamma": 72.1}, "sites": [["C", "2i", 0.0733, 0.2761, 0.1749], ["C", "2i", 0.1932, 0.7394, 0.3023], ["C", "2i", 0.1965, 0.5746, 0.3338], ["C", "2i", 0.2401, 0.7782, 0.4328], ["C", "2i", 0.2453, 0.451, 0.4911], ["C", "2i", 0.2869, 0.6564, 0.5867], ["C", "2i", 0.2902, 0.1649, 0.6708], ["C", "2i", 0.291, 0.488, 0.6229], ["C", "2i", 0.2912, -0.0054, 0.6868], ["C", "2i", 0.3325, 0.1983, 0.8018], ["C", "2i", 0.3378, 0.3578, 0.78], ["C", "2i", 0.3973, 0.3879, 0.92], ["H", "2i", 0.0139, 0.4124, 0.1536], ["H", "2i", 0.0966, 0.8369, 0.0645], ["H", "2i", 0.1198, 0.9852, 0.1367], ["H", "2i", 0.1591, 0.5439, 0.2361], ["H", "2i", 0.2242, 0.2587, 0.4234], ["H", "2i", 0.1724, 0.0038, 0.6105], ["H", "2i", 0.2381, 0.9071, 0.4047], ["H", "2i", 0.2757, 0.9171, 0.8131], ["H", "2i", 0.2915, 0.4967, 0.9355], ["H", "2i", 0.3219, 0.6881, 0.6844], ["H", "2i", 0.3611, 0.0973, 0.9219], ["H", "2i", 0.4142, 0.2774, 1.0333], ["H", "2i", 0.4306, 0.9314, 0.6484], ["H", "2i", 0.4627, 0.5851, 0.1022], ["O", "2i", 0.0051, 0.2289, 0.0825], ["O", "2i", 0.2037, 0.1857, 0.2887], ["N", "2i", 0.1502, 0.8623, 0.1508], ["N", "2i", 0.2504, 0.2889, 0.522]], "relaxed_in": "r²SCAN+rVV10", "starting_structure": "a measured one from the Crystallography Open Database"}, "values": {"band_gap_eV": 2.88, "gap_type": "direct", "valence_top_at": "zone-boundary point k = (0, 0, 0.5)", "conduction_bottom_at": "zone-boundary point k = (0, 0, 0.5)", "least_direct_gap_eV": 2.88, "band_gap_with_spin_orbit_eV": 2.88}, "ground_state": {"method": "r²SCAN+rVV10", "program": "dft", "energy_above_hull_meV_per_atom": 121, "band_gap_eV": 2.21, "magnetic_order": "none"}, "notes_on_the_results": {"notes": ["The valence bands are as high at Γ, to within 0.01 eV.", "Spin–orbit coupling doesn't change the gap in r²SCAN on this structure, and so is taken not to change HSE06's.", "The remaining notes are on the crystal's structure and ground state.", "Its volume ends 8% smaller than in the measured structure from which it began. The calculation leaves out thermal and zero-point expansion."]}, "run_times": {"this_property": ["HSE06 single point with band energies (60 atoms, 24 k-points, bands at 4 k-points): 23 s on 32 vCPUs (Intel Xeon).", "r²SCAN single point, 2 runs (60 atoms): 8 s (24 k-points) and 20 s (80 k-points) on 16 vCPUs.", "r²SCAN single point with band energies, 2 runs (60 atoms, 24 k-points): 12 s (bands at 14 k-points) and 26 s (bands at 84 k-points) on 16 vCPUs (Intel Xeon).", "r²SCAN+SOC single point with band energies (60 atoms, 24 k-points, with a search for the band edges over many further k-points): 16 s on 16 vCPUs (Intel Xeon).", "Together these used 34 vCPU-minutes.", "Of these, the runs added for a study of the band edges with spin–orbit coupling (methods run: r²SCAN, r²SCAN+SOC) used 22 vCPU-minutes.", "A calculation may also rest on runs that weren't added for it."]}}